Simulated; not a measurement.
{"formula": "Ca2HgF6", "space_group": "Immm", "property": "spin–orbit splittings at the band edges", "method": {"name": "r²SCAN with spin–orbit coupling", "program": "dft", "known_error": "In our tests on 11 semiconductors with no atom heavier than tellurium, r²SCAN's split-off energies were typically 5% under the measured ones (in Carrier and Wei, arXiv:cond-mat/0403409), while its gaps are usually too narrow, and its spin splittings have had only one test against measurement (Sakano et al., arXiv:1205.3005)."}, "notes": ["The bands, and so the gap, were made self-consistent with spin–orbit coupling, with no atom moved.", "The crystal has an inversion, which with time reversal keeps every level twofold, so no band's spins are split.", "Coordinates of k are in the reciprocal axes of the conventional cell.", "The remaining notes are on the crystal's structure and ground state.", "The gap of a halide in r²SCAN is typically 25 to 35% too narrow, by our tests.", "With spin–orbit coupling a gap in r²SCAN is usually too narrow, so it needn't be nearer the real one than the gap without."], "structure": {"cell": {"a": 3.866, "b": 5.486, "c": 11.645}, "sites": [["Ca", "4i", 0, 0, 0.3325], ["Hg", "2a", 0, 0, 0], ["F", "4h", 0, 0.243, 0.5], ["F", "8l", 0, 0.2531, 0.1691]], "relaxed_in": "r²SCAN", "starting_structure": "a calculated one from the Alexandria database"}, "values": {"r²SCAN_gap_without_the_coupling_eV": 3.68, "r²SCAN_gap_with_the_coupling_eV": 3.5, "valence_top_at": "zone-boundary point k = (0, 0, 1)", "conduction_bottom_at": "Γ", "valence_spin_splitting_meV": 0, "valence_spin_splitting_coefficient_α_eV_Å": 0, "conduction_spin_splitting_meV": 0, "conduction_spin_splitting_coefficient_α_eV_Å": 0}, "ground_state": {"method": "r²SCAN", "program": "dft", "energy_above_hull_meV_per_atom": 1, "magnetic_order": "none"}, "notes_on_the_results": {"notes": ["Without the coupling, neither edge is a threefold level that lies clear of the other bands, so no split-off energy is given."]}, "run_times": {"this_property": ["r²SCAN+SOC single point with band energies (9 atoms, 72 k-points, with a search for the band edges over many further k-points): 7 s on 16 vCPUs (Intel Xeon)."]}}